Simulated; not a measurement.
{"fragment": "cyclo[CH2CH2CH2CH2CH2CH2]", "formula": "C6H12", "face": "Rh(211)", "about": "Part of a network of reactions for the thermal atomic layer deposition of Rh on itself. The slab was cut from the crystal at rev-vdW-DF2's lattice (a = 3.811 Å), and is 8.4 Å thick, with its lowest 50% of atoms held. It has (111) terraces three atoms wide, between (100) steps. In rev-vdW-DF2's tests of this slab with Cl, CO and an adatom, a finer k-mesh than the energies' moved an energy of adsorption by up to 0.02 eV (1.3%), a wider cell (where the site was the same) by 0.006 eV (0.4%), and more held layers by 0.03 eV (1.7%), where the percentages are of those energies' mean size. The clean slab has no moment in rev-vdW-DF2, but r²SCAN+rVV10 has a magnetic state that is 2 meV an atom lower, which isn't used.", "method": "Plane-wave PAW DFT. rev-vdW-DF2 made the structures and vibrations, from starts that learned potentials proposed, and r²SCAN+rVV10, optB88-vdW and RPBE are single points on those structures. optB88-vdW is close kin to rev-vdW-DF2, so their agreement shows little, and RPBE has no dispersion, so it binds large fragments too weakly. A star marks what is adsorbed. Each fragment is alone in its cell on a clean face, where a film that grows is crowded and rough. Energies are electronic, with no zero-point energy unless they say so. The slab is Rh72, with its lowest 36 atoms held, in a cell of 1.07 nm² by 27.5 Å, with a dipole correction. Its k-mesh is 2×2 shifted for structures and 3×3 for energies, which are extrapolated from a Gaussian smearing of 0.2 eV. Each energy had a search for lower electronic states. rev-vdW-DF2's also tested for a magnet, and the other methods have spin only where it found one. Free molecules and solids were relaxed in rev-vdW-DF2 too, in cells and meshes of their own, and each method has one cutoff for them and the slab. Atoms count as bonded within 1.22 times the sum of their covalent radii plus 0.1 Å, and hollows of different stacking aren't told apart. Wavenumbers are with the slab held still, so by the reduced mass the stretch of a bond to one of its atoms is too low, by up to about half where that atom is much the lighter.", "search": "The learned potential PET-MAD relaxed 64 starts, which were made by docking it at random sites. It then tried 32 changes to the lowest. Another learned potential relaxed 96 more starts. DFT relaxed 5 of the proposed structures.", "known_errors": ["Against 9 binding energies of H, O and small molecules on Ru, Rh and Ir, derived from measurements, the mean absolute error was 0.33 eV (29% of the mean size) in rev-vdW-DF2, 0.49 (43%) in r²SCAN+rVV10, 0.33 (29%) in optB88-vdW and 0.29 (25%) in RPBE. In rev-vdW-DF2, all of them were too strong. RPBE's error is mostly that of NH₃ and two alkanes, which it binds too weakly or not at all. In rev-vdW-DF2, 7 differences between them of over 0.2 eV (0.61 on average) were 25% off, and 100% had the right sign. So rev-vdW-DF2 missed our pass mark (0.2 eV and 25%, with differences under 50% off and 85% right in sign). Trends between faces are barely tested. No measured case had a halogen, a precursor or a large ligand, or was on Mo or a compound.", "A random 75 early fragments were searched again, about three times as hard and from another seed. In rev-vdW-DF2 that found a state over 0.1 eV lower (3% of a mean formation energy) in 6 of them, by at most 0.8 eV. The larger ones among them had had about 50 to 65 starts on PET-MAD, where later ones have 112."], "adsorption_energy_eV": {"reaction": "cyclo[CH2CH2CH2CH2CH2CH2](g) → cyclo[CH2CH2CH2CH2CH2CH2]*", "rev-vdW-DF2": -0.79, "r²SCAN+rVV10": -0.99, "optB88-vdW": -0.9, "RPBE": 0.36, "range": "1.35 eV, 178% of their mean size (0.20 eV without RPBE)", "signs": "differ, but only by RPBE's"}, "formation_energy_eV": {"reaction": "6 CH4(g) → cyclo[CH2CH2CH2CH2CH2CH2]* + 6 H2(g)", "rev-vdW-DF2": 3.03, "r²SCAN+rVV10": 3.36, "optB88-vdW": 2.93, "RPBE": 5.07, "range": "2.14 eV, 59% of their mean size (0.43 eV without RPBE)", "signs": "agree"}, "desorption": {"about": "Whole, by detailed balance with an ideal gas, assuming that every collision sticks with no barrier, on 15 sites a nm². It may react sooner. The adsorbate's atoms vibrate harmonically on a rigid slab, with imaginary modes and those under 50 cm⁻¹ raised to that, which understates the entropy of what is loosely bound.", "°C": [200, 300, 400], "rev-vdW-DF2_zero_point_change_on_adsorbing_eV": -0.09, "free_energy_of_adsorption_at_10_Pa_eV": {"rev-vdW-DF2": [0.29, 0.52, 0.74], "r²SCAN+rVV10": [0.08, 0.32, 0.54], "optB88-vdW": [0.18, 0.41, 0.63]}, "log10_rate_constant_per_s": {"rev-vdW-DF2": [7.0, 8.5, 9.4], "r²SCAN+rVV10": [4.8, 6.7, 7.9], "optB88-vdW": [5.8, 7.5, 8.6], "range": [2.2, 1.8, 1.5]}, "unbound_at_this_structure_or_too_weakly_bound_for_a_rate_in": ["RPBE"]}, "in_rev-vdW-DF2": {"bonded": "no bond to the slab", "bonds_to_the_slab_Å": "none, and the nearest contact is 2.09 Å", "own_bonds_Å": {"C1–C4": 1.53, "C4–C7": 1.53, "C7–C10": 1.52, "C10–C13": 1.52, "C1–C16": 1.53, "C13–C16": 1.53}, "bader_charge_e": 0.04, "bader_charges_e": {"C1": 0.04, "C4": 0.04, "C7": 0.03, "C10": 0.04, "C13": 0.03, "C16": 0.05}, "work_function_eV": {"clean": 5.15, "with_it": 4.52}, "largest_move_of_a_slab_atom_Å": 0.02, "wavenumbers_cm-1": "39 44 62 89 95 107 239 244 370 423 425 500 749 750 791 850 852 863 864 1000 1000 1016 1018 1081 1089 1116 1172 1194 1231 1240 1268 1295 1296 1302 1331 1335 1351 1365 1372 1396 1415 1428 2565 2630 2645 2784 2900 2903 2913 2944 2946 2960 2963 2971", "poses_and_their_eV_above_it_on_the_structures_mesh": [["no bond to the slab", 0.0], ["H to 1 Rh", 0.02], ["no bond to the slab", 0.02]], "structure_Å": "C1 0.00 0.00 3.04; H2 0.58 0.70 3.66; H3 0.23 0.29 1.97; C4 0.46 -1.44 3.25; H5 1.53 -1.54 2.99; H6 0.37 -1.69 4.32; C7 -0.37 -2.43 2.43; H8 -0.16 -2.24 1.34; H9 -0.04 -3.47 2.60; C10 -1.87 -2.27 2.65; H11 -2.12 -2.59 3.68; H12 -2.43 -2.94 1.97; C13 -2.32 -0.82 2.45; H14 -3.40 -0.71 2.64; H15 -2.19 -0.57 1.36; C16 -1.50 0.17 3.27; H17 -1.72 0.01 4.34; H18 -1.81 1.20 3.03"}, "run_times": ["a search for a fragment's poses with the learned potential PET-MAD (90 atoms): 298 s on 16 vCPUs (AMD EPYC).", "relaxations with a learned potential, and not DFT (90 atoms): 21 s on one shared H100.", "rev-vdW-DF2 relaxation of a slab, 6 runs (72 to 90 atoms): 34 to 440 s each on 16 vCPUs (AMD EPYC, Intel Xeon).", "rev-vdW-DF2 single point on a slab, with a search for lower electronic states, 3 runs (72 to 90 atoms): 21 to 349 s each on 16 vCPUs (AMD EPYC).", "r²SCAN+rVV10 single point on a slab, with a search for lower electronic states, 2 runs (72 to 90 atoms): 139 to 276 s each on 16 vCPUs (AMD EPYC, Intel Xeon).", "optB88-vdW single point on a slab, with a search for lower electronic states, 2 runs (72 to 90 atoms): 38 to 206 s each on 16 vCPUs (AMD EPYC, Intel Xeon).", "RPBE single point on a slab, with a search for lower electronic states, 2 runs (72 to 90 atoms): 29 to 258 s each on 16 vCPUs (AMD EPYC, Intel Xeon).", "rev-vdW-DF2 force constants of an adsorbate by finite differences in the DFT code, 3 runs (90 atoms): 658 to 792 s each on 16 vCPUs (AMD EPYC)."]}